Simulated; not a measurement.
{"formula": "Y2NiIr4Si3", "space_group": "P-4m2", "property": "surface energy and work function", "of": {"face": "(1 1 2)", "termination": "IrSi, with Y2NiIr2Si at 0.59 Å beneath it as cut"}, "method": {"name": "r²SCAN on a slab", "program": "dft", "known_error": "In our r²SCAN tests on four faces of Fe and Ni, work functions were 0.25 to 1.0 eV too low, and Fe's mean surface energy matched measurement; other magnets' are untested."}, "notes": ["The slab was started in the crystal's magnetic order, and no other was tried at the face.", "The surface stress is rough: in our test on one face of a metal, it went from 0.8 to 1.9 N/m with the mesh and the thickness.", "The moments are sizes, for each element's outermost atoms, however deep those lie. Each is within a sphere whose radius is about 0.4 of its atom's shortest bond, so a change in that bond at the face changes the value by that alone.", "The cut breaks 12.1 Y–Ir (3.09 to 3.23 Å), 9.1 Ir–Si (2.41 to 2.42 Å), 9.1 Y–Si (3.13 to 3.17 Å), 3.0 Ir–Ir (2.88 Å), 3.0 Ni–Ir (2.42 Å), 3.0 Ni–Si (2.88 Å) and 3.0 Y–Ni (3.17 Å) bonds per nm², for the two new faces together.", "The slab is bare and stoichiometric. A learned potential (PET-OMat) chose its cut and starting positions, from which r²SCAN relaxed it. A reconstruction may have been missed, and no other thickness was tried.", "The values leave out spin–orbit coupling."], "caution": "The crystal's structure or ground state is in some doubt; see the notes after the results.", "structure": {"cell": {"a": 4.078, "c": 9.885}, "sites": [["Y", "2g", 0, 0.5, 0.2461], ["Ni", "1a", 0, 0, 0], ["Ir", "1c", 0.5, 0.5, 0.5], ["Ir", "1d", 0, 0, 0.5], ["Ir", "2g", 0, 0.5, 0.8674], ["Si", "1b", 0.5, 0.5, 0], ["Si", "2g", 0, 0.5, 0.63]], "relaxed_in": "r²SCAN", "starting_structure": "a calculated one from the Alexandria database", "slab": {"atoms": 100, "thickness_A": 12.5, "surface_cell": {"a": 5.77, "b": 22.89, "gamma": 90.0}}}, "values": {"surface_energy_J_per_m2": 1.75, "work_function_eV": 4.44, "tensile_surface_stress_averaged_over_directions_N_per_m": 2.9, "outer_atoms_move_out_from_slab_middle_A": {"Ir": -0.23, "Si": -0.09}, "moment_within_spheres_of_topmost_atoms_μB": {"Ni": 0.29}, "their_moment_within_spheres_in_the_crystal_μB": {"Ni": 0.4}}, "ground_state": {"method": "r²SCAN", "program": "dft", "energy_above_hull_meV_per_atom": 32, "magnetic_order": "antiferromagnetic", "kind_of_order_is_decided_in_this_method": false}, "notes_on_the_results": {"notes": ["The remaining notes are on the crystal's structure and ground state.", "The magnetic order is undecided, since the lowest states are too close to rank with confidence. DFT often gives a metal weak moments that the real one lacks, so this one's may not be real."]}, "run_times": {"this_property": ["The learned potential PET-OMat, first guess at the structure, which DFT may not use (20 atoms): 12 s on 4 vCPUs (AMD EPYC).", "The learned potential PET-OMat, screening and relaxations of candidate slabs, 4 runs: from 38 s (at most 96 atoms, 1 face) to 2.6 min (at most 116 atoms, 3 faces) on 16 vCPUs, summing to 6.2 min.", "r²SCAN relaxation in a fixed cell (100 atoms, 14 k-points, spin-polarised, cell with vacuum, 6 steps): 4.5 min on 32 vCPUs (AMD EPYC).", "r²SCAN relaxation in a fixed cell, 2 runs (spin-polarised, cell with vacuum): 41 s (20 atoms, 81 k-points, 4 steps) and 8.6 min (60 atoms, 18 k-points, 8 steps) on 16 vCPUs (AMD EPYC).", "r²SCAN single point, 6 runs (spin-polarised): from 95 s (20 atoms, 196 k-points, cell with vacuum) to 20 min (100 atoms, 30 k-points, cell with vacuum) on 16 vCPUs (Intel Xeon), summing to 48 min.", "Together these used 19 vCPU-hours.", "These runs were for 3 cuts of its faces together."]}}